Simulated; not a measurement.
{"formula": "KCmSiSe4", "space_group": "P2_1", "property": "electric field gradients and quadrupole couplings", "method": {"name": "r²SCAN+rVV10", "program": "dft", "known_error": "In our tests on 74 crystals, none a known magnet or with a U, 83 quadrupole couplings lay typically 10% from the measured ones, but small ones can be far off, and in four salts with nearly degenerate d orbitals Fe's Mössbauer splittings were mostly 1.6 to 3 times too large."}, "notes": ["The gradients are for atoms at rest. Vzz is the tensor's principal value of largest size. A coupling is the size of eQVzz/h, for the isotope's tabulated quadrupole moment Q (Stone, IAEA, INDC(NDS)-0833, 2021). A site's number counts its element's sites in the structure's order.", "Spin–orbit coupling is left out, which can move the gradients at and beside Cm. In our tests it moved some heavy elements' by next to nothing, and Bi's in Bi₂Se₃ by over half.", "The gradients are those of the magnetic state, whose order, uneven filling of the orbitals or slight distortion can give a site a gradient or an asymmetry that the structure's symmetry forbids. Where it makes a site's atoms differ, the largest is given. An NQR line leaves out the hyperfine field of that order, which would split it.", "The remaining notes are on the crystal's structure and ground state.", "Nearly all the compounds of Cm from which the hull is built are copies of like elements' compounds, so a missing competing phase is likelier than usual.", "The gap in r²SCAN+rVV10 is typically 20 to 30% too narrow, by our tests.", "With spin–orbit coupling a gap in r²SCAN+rVV10 is usually too narrow, so it needn't be nearer the real one than the gap without.", "r²SCAN+rVV10 can choose the wrong magnetic order, or give one to a crystal that really has none."], "caution": "The crystal's structure or ground state is in some doubt; see the notes after the results.", "structure": {"cell": {"a": 6.702, "b": 6.941, "c": 8.831, "beta": 108.01}, "sites": [["K", "2a", 0.2396, 0, 0.4366], ["Cm", "2a", 0.2693, 0.0118, 0.9476], ["Si", "2a", 0.284, 0.4768, 0.182], ["Se", "2a", 0.0829, 0.4269, 0.9261], ["Se", "2a", 0.0876, 0.4756, 0.3465], ["Se", "2a", 0.4705, 0.739, 0.7684], ["Se", "2a", 0.4854, 0.7468, 0.216]], "relaxed_in": "r²SCAN+rVV10", "starting_structure": "a guess, made by putting other elements into another crystal's structure, with its cell estimated from like compounds, by learned potentials and a fit to DFT's volumes"}, "values": {"sites": {"K": {"Vzz_1e21_V_per_m2": 0.86, "asymmetry": 0.37, "Vzz_axis": "at 53° to its shortest bond (to Se)", "isotope": "39K", "quadrupole_coupling_size_MHz": 1.26, "highest_NQR_line_MHz": 0.643}, "Cm": {"Vzz_1e21_V_per_m2": null}, "Si": {"Vzz_1e21_V_per_m2": -0.85, "asymmetry": 0.54}, "Se1": {"Vzz_1e21_V_per_m2": 22.3, "asymmetry": 0.26}, "Se2": {"Vzz_1e21_V_per_m2": 26.0, "asymmetry": 0.23}, "Se3": {"Vzz_1e21_V_per_m2": 22.0, "asymmetry": 0.13}, "Se4": {"Vzz_1e21_V_per_m2": 22.8, "asymmetry": 0.07}}}, "ground_state": {"method": "r²SCAN+rVV10", "program": "dft", "energy_above_hull_meV_per_atom": 0, "magnetic_order": "antiferromagnetic"}, "notes_on_the_results": {"notes": ["In 10²¹ V/m², Vzz comes out as −16.1 (asymmetry 0.67) at Cm. That isn't given as a value, since the f shell may be partly filled, and this calculation can't be relied on for which of its orbitals are filled.", "The remaining notes are on the crystal's structure and ground state.", "The ground state's band edges weren't searched for again with spin–orbit coupling, so its gap with that may be too wide."]}, "run_times": {"this_property": ["r²SCAN+rVV10 single point with electric field gradients (28 atoms, 60 k-points, spin-polarised): 1.9 min on 16 vCPUs (Intel Xeon)."]}}